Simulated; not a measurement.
{"formula": "K3VO2(SO4)2", "space_group": "P2_1", "property": "Raman spectrum", "method": {"name": "harmonic modes at Γ, from force constants, Born charges and Raman tensors by perturbation theory in r²SCAN, with Placzek's formula for a powder's areas at 532 nm and 300 K, off resonance", "program": "The DFT code, with our own scripts for the modes, their symmetries and their areas", "known_error": "In our tests on 40 insulators, half of 110 measured Raman lines were met within 1.4%, and nine in ten within 7%; the line of largest area was the one that is measured strongest in 8 of 10 crystals (whose spectra we took from memory), and no efficiency was set against a measured one."}, "notes": ["Strongest means of largest area. Widths aren't calculated, and a narrow line may stand taller.", "Only a few kinds of bond are examined in naming a mode's motion, so it may also stretch others.", "Stability away from Γ wasn't calculated.", "The remaining notes are on the crystal's structure and ground state.", "In a chromate or an alkali metal's vanadate, the gap in r²SCAN can be too wide, as four were by 15 to 23% in our tests."], "values": {"lines_allowed_by_symmetry": 93, "strongest_line_cm-1": 977, "strongest_line_percent_of_area": 10, "strongest_line_efficiency_1e-9_per_cm_per_sr": 28, "total_efficiency_1e-9_per_cm_per_sr": 290, "lines": [{"frequency_cm-1": 44, "symmetry": "A", "area_percent_of_strongest": null, "kinetic_energy_and_motion": "O 47%, K 28%, V 17%"}, {"frequency_cm-1": 50, "symmetry": "A", "area_percent_of_strongest": null, "kinetic_energy_and_motion": "O 45%, K 28%"}, {"frequency_cm-1": 53, "symmetry": "B", "area_percent_of_strongest": 21, "kinetic_energy_and_motion": "O 61%, V 20%"}, {"frequency_cm-1": 55, "symmetry": "A", "area_percent_of_strongest": 6, "kinetic_energy_and_motion": "O 63%, K 18%"}, {"frequency_cm-1": 55, "symmetry": "B", "area_percent_of_strongest": 2, "kinetic_energy_and_motion": "O 64%, S 23%"}, {"frequency_cm-1": 63, "symmetry": "A", "area_percent_of_strongest": 7, "kinetic_energy_and_motion": "O 61%, S 19%, K 17%"}, {"frequency_cm-1": 69, "symmetry": "A", "area_percent_of_strongest": 11, "kinetic_energy_and_motion": "O 50%, K 31%, S 16%"}, {"frequency_cm-1": 73, "symmetry": "B", "area_percent_of_strongest": "<1", "kinetic_energy_and_motion": "O 53%, K 37%"}, {"frequency_cm-1": 76, "symmetry": "B", "area_percent_of_strongest": 11, "kinetic_energy_and_motion": "O 53%, K 28%, S 19%"}, {"frequency_cm-1": 81, "symmetry": "A", "area_percent_of_strongest": 4, "kinetic_energy_and_motion": "K 53%, O 36%"}, {"frequency_cm-1": 82, "symmetry": "B", "area_percent_of_strongest": 12, "kinetic_energy_and_motion": "K 47%, O 45%"}, {"frequency_cm-1": 86, "symmetry": "A", "area_percent_of_strongest": 11, "kinetic_energy_and_motion": "O 54%, K 38%"}, {"frequency_cm-1": 90, "symmetry": "B", "area_percent_of_strongest": 2, "kinetic_energy_and_motion": "O 48%, K 34%"}, {"frequency_cm-1": 91, "symmetry": "B", "area_percent_of_strongest": 7, "kinetic_energy_and_motion": "K 51%, O 42%"}, {"frequency_cm-1": 102, "symmetry": "A", "area_percent_of_strongest": 8, "kinetic_energy_and_motion": "O 47%, K 35%"}, {"frequency_cm-1": 105, "symmetry": "A", "area_percent_of_strongest": 6, "kinetic_energy_and_motion": "K 66%, O 24%"}, {"frequency_cm-1": 108, "symmetry": "B", "area_percent_of_strongest": 11, "kinetic_energy_and_motion": "O 50%, K 42%"}, {"frequency_cm-1": 109, "symmetry": "A", "area_percent_of_strongest": 3, "kinetic_energy_and_motion": "K 50%, O 43%"}, {"frequency_cm-1": 111, "symmetry": "B", "area_percent_of_strongest": 3, "kinetic_energy_and_motion": "K 45%, O 44%"}, {"frequency_cm-1": 117, "symmetry": "A", "area_percent_of_strongest": 6, "kinetic_energy_and_motion": "K 77%, O 15%"}, {"frequency_cm-1": 118, "symmetry": "B", "area_percent_of_strongest": 4, "kinetic_energy_and_motion": "K 48%, O 43%"}, {"frequency_cm-1": 119, "symmetry": "A", "area_percent_of_strongest": 3, "kinetic_energy_and_motion": "K 63%, O 33%"}, {"frequency_cm-1": 127, "symmetry": "B", "area_percent_of_strongest": 3, "kinetic_energy_and_motion": "K 81%"}, {"frequency_cm-1": 129, "symmetry": "A", "area_percent_of_strongest": 4, "kinetic_energy_and_motion": "K 63%, O 29%"}, {"frequency_cm-1": 132, "symmetry": "B", "area_percent_of_strongest": 3, "kinetic_energy_and_motion": "K 75%, O 21%"}, {"frequency_cm-1": 135, "symmetry": "B", "area_percent_of_strongest": 4, "kinetic_energy_and_motion": "K 61%, O 27%"}, {"frequency_cm-1": 136, "symmetry": "A", "area_percent_of_strongest": 3, "kinetic_energy_and_motion": "O 45%, K 37%"}, {"frequency_cm-1": 139, "symmetry": "A", "area_percent_of_strongest": 2, "kinetic_energy_and_motion": "K 69%, O 27%"}, {"frequency_cm-1": 140, "symmetry": "B", "area_percent_of_strongest": 4, "kinetic_energy_and_motion": "K 63%, O 31%"}, {"frequency_cm-1": 147, "symmetry": "B", "area_percent_of_strongest": 2, "kinetic_energy_and_motion": "O 57%, K 34%"}, {"frequency_cm-1": 148, "symmetry": "A", "area_percent_of_strongest": 4, "kinetic_energy_and_motion": "K 73%, O 22%"}, {"frequency_cm-1": 150, "symmetry": "B", "area_percent_of_strongest": 2, "kinetic_energy_and_motion": "K 75%, O 21%"}, {"frequency_cm-1": 151, "symmetry": "A", "area_percent_of_strongest": "<1", "kinetic_energy_and_motion": "O 48%, K 44%"}, {"frequency_cm-1": 158, "symmetry": "A", "area_percent_of_strongest": 6, "kinetic_energy_and_motion": "O 52%, K 37%"}, {"frequency_cm-1": 158, "symmetry": "B", "area_percent_of_strongest": 8, "kinetic_energy_and_motion": "K 48%, O 44%"}, {"frequency_cm-1": 163, "symmetry": "A", "area_percent_of_strongest": 5, "kinetic_energy_and_motion": "O 83%"}, {"frequency_cm-1": 169, "symmetry": "B", "area_percent_of_strongest": 4, "kinetic_energy_and_motion": "O 68%, K 20%"}, {"frequency_cm-1": 179, "symmetry": "A", "area_percent_of_strongest": 5, "kinetic_energy_and_motion": "O 68%, K 22%"}, {"frequency_cm-1": 179, "symmetry": "B", "area_percent_of_strongest": 9, "kinetic_energy_and_motion": "O 70%, K 18%"}, {"frequency_cm-1": 201, "symmetry": "A", "area_percent_of_strongest": 14, "kinetic_energy_and_motion": "O 72%"}, {"frequency_cm-1": 206, "symmetry": "B", "area_percent_of_strongest": 3, "kinetic_energy_and_motion": "O 71%"}, {"frequency_cm-1": 237, "symmetry": "A", "area_percent_of_strongest": 39, "kinetic_energy_and_motion": "O 85%"}, {"frequency_cm-1": 244, "symmetry": "B", "area_percent_of_strongest": 32, "kinetic_energy_and_motion": "O 87%"}, {"frequency_cm-1": 255, "symmetry": "B", "area_percent_of_strongest": 5, "kinetic_energy_and_motion": "O 76%"}, {"frequency_cm-1": 255, "symmetry": "A", "area_percent_of_strongest": 24, "kinetic_energy_and_motion": "O 78%"}, {"frequency_cm-1": 269, "symmetry": "A", "area_percent_of_strongest": 29, "kinetic_energy_and_motion": "O 93%"}, {"frequency_cm-1": 272, "symmetry": "B", "area_percent_of_strongest": "<1", "kinetic_energy_and_motion": "O 93%"}, {"frequency_cm-1": 302, "symmetry": "A", "area_percent_of_strongest": 59, "kinetic_energy_and_motion": "O 77%"}, {"frequency_cm-1": 303, "symmetry": "B", "area_percent_of_strongest": 16, "kinetic_energy_and_motion": "O 77%"}, {"frequency_cm-1": 377, "symmetry": "A", "area_percent_of_strongest": 7, "kinetic_energy_and_motion": "V 49%, O 46%"}, {"frequency_cm-1": 378, "symmetry": "B", "area_percent_of_strongest": 3, "kinetic_energy_and_motion": "V 49%, O 47%"}, {"frequency_cm-1": 412, "symmetry": "A", "area_percent_of_strongest": 6, "kinetic_energy_and_motion": "O 97%"}, {"frequency_cm-1": 413, "symmetry": "B", "area_percent_of_strongest": 12, "kinetic_energy_and_motion": "O 97%"}, {"frequency_cm-1": 414, "symmetry": "B", "area_percent_of_strongest": "<1", "kinetic_energy_and_motion": "O 99%"}, {"frequency_cm-1": 415, "symmetry": "A", "area_percent_of_strongest": 6, "kinetic_energy_and_motion": "O 98%"}, {"frequency_cm-1": 433, "symmetry": "A", "area_percent_of_strongest": 36, "kinetic_energy_and_motion": "O 83%, V 17%"}, {"frequency_cm-1": 435, "symmetry": "B", "area_percent_of_strongest": 7, "kinetic_energy_and_motion": "O 82%, V 18%"}, {"frequency_cm-1": 511, "symmetry": "A", "area_percent_of_strongest": 17, "kinetic_energy_and_motion": "O 84%"}, {"frequency_cm-1": 514, "symmetry": "B", "area_percent_of_strongest": 2, "kinetic_energy_and_motion": "O 83%"}, {"frequency_cm-1": 522, "symmetry": "A", "area_percent_of_strongest": 18, "kinetic_energy_and_motion": "O 87%"}, {"frequency_cm-1": 526, "symmetry": "B", "area_percent_of_strongest": "<1", "kinetic_energy_and_motion": "O 88%"}, {"frequency_cm-1": 582, "symmetry": "B", "area_percent_of_strongest": "<1", "kinetic_energy_and_motion": "O 78%, S 22%"}, {"frequency_cm-1": 582, "symmetry": "A", "area_percent_of_strongest": 2, "kinetic_energy_and_motion": "O 78%, S 21%"}, {"frequency_cm-1": 595, "symmetry": "A", "area_percent_of_strongest": 5, "kinetic_energy_and_motion": "O 80%, S 20%"}, {"frequency_cm-1": 596, "symmetry": "B", "area_percent_of_strongest": 2, "kinetic_energy_and_motion": "O 80%, S 19%"}, {"frequency_cm-1": 611, "symmetry": "A", "area_percent_of_strongest": 5, "kinetic_energy_and_motion": "O 78%, S 21%"}, {"frequency_cm-1": 612, "symmetry": "B", "area_percent_of_strongest": 3, "kinetic_energy_and_motion": "O 76%, S 23%"}, {"frequency_cm-1": 615, "symmetry": "B", "area_percent_of_strongest": 3, "kinetic_energy_and_motion": "O 75%, S 22%"}, {"frequency_cm-1": 615, "symmetry": "A", "area_percent_of_strongest": 3, "kinetic_energy_and_motion": "O 75%, S 23%"}, {"frequency_cm-1": 658, "symmetry": "B", "area_percent_of_strongest": 1, "kinetic_energy_and_motion": "O 83%"}, {"frequency_cm-1": 666, "symmetry": "A", "area_percent_of_strongest": 7, "kinetic_energy_and_motion": "O 84%"}, {"frequency_cm-1": 672, "symmetry": "A", "area_percent_of_strongest": 4, "kinetic_energy_and_motion": "O 86%"}, {"frequency_cm-1": 677, "symmetry": "B", "area_percent_of_strongest": 6, "kinetic_energy_and_motion": "O 87%"}, {"frequency_cm-1": 859, "symmetry": "B", "area_percent_of_strongest": 2, "kinetic_energy_and_motion": "O 70%, S 28%; stretches S–O"}, {"frequency_cm-1": 864, "symmetry": "A", "area_percent_of_strongest": 7, "kinetic_energy_and_motion": "O 71%, S 27%; stretches S–O"}, {"frequency_cm-1": 893, "symmetry": "B", "area_percent_of_strongest": 7, "kinetic_energy_and_motion": "O 74%, S 25%; stretches S–O"}, {"frequency_cm-1": 897, "symmetry": "A", "area_percent_of_strongest": 23, "kinetic_energy_and_motion": "O 74%, S 25%; stretches S–O"}, {"frequency_cm-1": 946, "symmetry": "B", "area_percent_of_strongest": 15, "kinetic_energy_and_motion": "O 74%, V 25%"}, {"frequency_cm-1": 952, "symmetry": "A", "area_percent_of_strongest": 56, "kinetic_energy_and_motion": "O 74%, V 25%"}, {"frequency_cm-1": 977, "symmetry": "A", "area_percent_of_strongest": 100, "kinetic_energy_and_motion": "O 80%, V 20%"}, {"frequency_cm-1": 980, "symmetry": "B", "area_percent_of_strongest": 34, "kinetic_energy_and_motion": "O 81%, V 19%"}, {"frequency_cm-1": 1020, "symmetry": "A", "area_percent_of_strongest": 61, "kinetic_energy_and_motion": "O 79%, S 19%; stretches S–O"}, {"frequency_cm-1": 1021, "symmetry": "B", "area_percent_of_strongest": 18, "kinetic_energy_and_motion": "O 78%, S 20%; stretches S–O"}, {"frequency_cm-1": 1035, "symmetry": "B", "area_percent_of_strongest": 4, "kinetic_energy_and_motion": "O 82%, S 16%; stretches S–O"}, {"frequency_cm-1": 1041, "symmetry": "A", "area_percent_of_strongest": 26, "kinetic_energy_and_motion": "O 81%, S 17%; stretches S–O"}, {"frequency_cm-1": 1175, "symmetry": "B", "area_percent_of_strongest": 4, "kinetic_energy_and_motion": "O 59%, S 41%; stretches S–O"}, {"frequency_cm-1": 1176, "symmetry": "A", "area_percent_of_strongest": 5, "kinetic_energy_and_motion": "O 57%, S 42%; stretches S–O"}, {"frequency_cm-1": 1183, "symmetry": "A", "area_percent_of_strongest": 29, "kinetic_energy_and_motion": "O 57%, S 42%; stretches S–O"}, {"frequency_cm-1": 1189, "symmetry": "B", "area_percent_of_strongest": 3, "kinetic_energy_and_motion": "O 56%, S 44%; stretches S–O"}, {"frequency_cm-1": 1235, "symmetry": "B", "area_percent_of_strongest": 6, "kinetic_energy_and_motion": "O 55%, S 45%; stretches S–O"}, {"frequency_cm-1": 1240, "symmetry": "A", "area_percent_of_strongest": 11, "kinetic_energy_and_motion": "O 55%, S 45%; stretches S–O"}, {"frequency_cm-1": 1257, "symmetry": "A", "area_percent_of_strongest": 16, "kinetic_energy_and_motion": "O 55%, S 45%; stretches S–O"}, {"frequency_cm-1": 1274, "symmetry": "B", "area_percent_of_strongest": 1, "kinetic_energy_and_motion": "O 55%, S 45%; stretches S–O"}], "optical_modes_by_where_symmetry_allows_them": {"Raman and infrared": "47A + 46B"}, "mean_electronic_permittivity": 2.34}, "structure": {"cell": {"a": 7.369, "b": 7.23, "c": 10.007, "beta": 104.27}, "sites": [["K", "2a", 0.0128, 0, 0.2333], ["K", "2a", 0.2856, 0.5651, 0.4508], ["K", "2a", 0.4157, 0.2628, 0.0901], ["V", "2a", 0.2497, -0.0112, 0.6462], ["S", "2a", 0.0525, 0.9662, 0.8452], ["S", "2a", 0.4642, 0.2995, 0.7537], ["O", "2a", 0.0572, 0.1334, 0.7586], ["O", "2a", 0.0788, 0.9517, 0.5121], ["O", "2a", 0.1198, 0.0033, 0.9912], ["O", "2a", 0.1294, 0.3751, 0.1923], ["O", "2a", 0.1938, 0.8403, 0.7964], ["O", "2a", 0.3268, 0.2379, 0.6162], ["O", "2a", 0.3611, 0.8499, 0.2794], ["O", "2a", 0.3783, 0.4535, 0.81], ["O", "2a", 0.4224, 0.8598, 0.6267], ["O", "2a", 0.4768, 0.1321, 0.8406]], "relaxed_in": "r²SCAN", "starting_structure": "a calculated one from the Materials Project"}, "ground_state": {"method": "r²SCAN", "program": "dft", "energy_above_hull_meV_per_atom": 7, "magnetic_order": "none"}, "notes_on_the_results": {"notes": ["Its lines under 50 cm⁻¹ aren't counted among the strongest, in the shares or in the efficiencies. They lie close to the laser's own line, and their areas go nearly as the inverse square of an unsure frequency. As calculated, and in percent of the strongest line above 50 cm⁻¹, those areas are 17 at 44 and 12 at 50 cm⁻¹.", "In the vibration at 977 cm⁻¹, with the largest move of an atom taken as 0.1 Å, the first-order changes of length include −0.02 to +0.02 Å for S–O (1.45 to 1.56 Å long, and changing most at 1.49), −0.13 to +0.01 Å for V–O (1.62 to 1.93 Å long, and changing most at 1.62), −0.01 to +0.07 Å for K–O (2.69 to 3.07 Å long, and changing most at 2.73) and +0.01 to +0.02 Å for V–S (2.74 to 2.80 Å long).", "For the three strongest lines above 50 cm⁻¹, the sites with at least 15% of the kinetic energy are: O2 (63%) and V (20%) in the A line at 977 cm⁻¹; O1 (46%) and S1 (18%) in the A line at 1020 cm⁻¹; none in the A line at 302 cm⁻¹. An element's sites are numbered in the structure's order.", "Polar modes are given at their transverse frequencies, with only the Raman area that is scattered within about 15 cm⁻¹ of those. Their longitudinal and oblique waves scatter at other frequencies, up to 1295 cm⁻¹, and are left out of the lines, the total and the shares."]}, "run_times": {"this_property": ["r²SCAN DFPT Γ-point phonons, permittivity and Born charges with their ground state (32 atoms, 24 k-points, further k-points of its own for the field's response): 2.2 min on 16 vCPUs (AMD EPYC).", "r²SCAN DFPT Raman tensors and χ⁽²⁾ with their ground state (32 atoms, 18 k-points, further k-points of its own for the field's response): 62 s on 16 vCPUs (AMD EPYC).", "Together these used 51 vCPU-minutes."]}}